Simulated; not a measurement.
{"compound": "Ga2(C12H18N2O2)(Me)4", "formula": "C16H30Ga2N2O2", "g_per_mol": 421.9, "ligands_with_charges_guessed_from_their_bond_lengths": {"C12H18N2O2": "CC([O-])=CC(C)=NCCN=C(C)C=C(C)[O-], bound by 2 N and 2 O to 2 metal atoms in the start", "Me": "[CH3-], bound by 1 C in the start"}, "crystal": "This packing is hypothetical. The start is the measured structure of Al2(C12H18N2O2)(Me)4 (at 173 K, Aprile et al., 2012, doi:10.1039/c2dt30375b; COD 7019431), with its Al replaced by Ga. A real crystal of the compound, if there is one, may pack or join in another way, which would probably make it less volatile. As it's used here, it's in P-1 and is made of molecules, with 1 C16H30Ga2N2O2 in a primitive cell.", "method": "Plane-wave PAW DFT in VASP 6.6.1, at 520 eV, without spin–orbit coupling. rev-vdW-DF2 relaxed the crystal, with its cell and in its starting symmetry unless a mode at Γ proved clearly unstable, and the free molecule. r²SCAN-D4, r²SCAN+rVV10 and, in all but the dearest crystals, PBE0-D4 are single points on those structures. The compound is taken to stay this crystal and to evaporate whole: melting, other crystal forms, the loss of a ligand and decomposition weren't calculated, so a value doesn't show that it can be sublimed. Each molecule is in a cube that keeps it over 9 Å from its images, with a dipole correction. The crystal's k-mesh is 3×2×2 for its energies, in a primitive cell of 5.8×8.4×10.9 Å. PBE0's exact exchange is cut off at 7 Å in both phases. No larger or smaller molecule was tried in the vapour. Every method shares rev-vdW-DF2's harmonic vibrations. The crystal has no thermal expansion or disorder, which overstates the entropy of sublimation and the pressure. The gas is ideal, with one conformer and any mirror image. Above its melting point the real pressure is the liquid's, which is lower. The vibrations come from finite differences, of 0.015 Å in the gas and 0.015 Å in the crystal, in a cell of 156 atoms at one k-point, with Phonopy and no dipole–dipole correction. Imaginary modes count as real, and none as under 8 cm⁻¹. By our own approximation, each group that can turn has a weak further spring, so that its entropy tends to a free rotor's and doesn't grow without limit.", "known_errors": ["In a check against measurements, rev-vdW-DF2 met our marks for enthalpies and temperatures, but missed our mark for changes between like compounds. They're mostly halides, carbonyls, cyclopentadienyls and β-diketonates, with no amide or alkoxide. Some vibrations, single points and gases' shapes were redone after its first scores.", "On 69 measured crystals the enthalpy's mean error was 13% in rev-vdW-DF2, 13% in r²SCAN-D4, 19% in r²SCAN+rVV10 and 11% in PBE0-D4, with biases of +8%, +3%, +17% and +3%. Part of that is the measurements', as two of one compound differ by 13% on average, in the 39 that have several. In rev-vdW-DF2 the change between 92 like pairs was off by 14 kJ/mol (81% of its mean size), with the right sign in 40 of the 53 changes of 10 kJ/mol or more.", "On 29, the kelvins at which a measured pressure is reached were off by 8%, 12%, 8% and 12%, in that order of methods, and the pressures by a mean 1.0, 1.6, 1.0 and 1.7 powers of ten. For the 16 metal-organics, hypothetical packings included, log10 of the calculated pressure over the measured one averaged +1.2, +1.9, +0.1 and +2.4, and 9 M(acac)3's entropies of sublimation were 12 to 20% too high, which r²SCAN+rVV10's high enthalpies offset.", "Hypothetical packings were off by 24% in 25 enthalpies and 15% in 6 temperatures, in rev-vdW-DF2. The worst temperature, ZrBr4's, was off by -44%.", "A second DFT program, our DFT code, repeated 44 early crystals' static energies on the same structures. It differed by a mean 1.5% in r²SCAN+rVV10, but was always lower in rev-vdW-DF2: by 4 to 7% for compounds with carbon, and by up to 18% for halides.", "In small crystals, 680 eV (six tested) or finer grids (five) moved the static energies by 0.6% at most. Another 3 Å on the least vacuum and the mesh's least repeat (eleven) moved them by up to 0.3%, or 2% in SbI3. A larger cell for the vibrations moved six crystals' entropies by up to 1.6%, and their lowest optical modes by up to 7%, but in 39 whose first cell had forces of over 0.04 eV/Å it moved the entropy by up to 6%, and in 17 of those a low mode by 10 to 58%. ", "For a random 30 early molecules of over 35 atoms, a longer search of the gas's shapes, from another seed, gained at most 0.6 kJ/mol (0.3% of the static energy). "], "spin": {"net_unpaired_electrons": "0", "about": "No other spin of the crystal's own molecule was calculated."}, "sublimation": [{"change": "Ga2(C12H18N2O2)(Me)4, crystal → Ga2(C12H18N2O2)(Me)4, gas", "static_energy_kJ_per_mol": {"rev-vdW-DF2": 151.2, "r²SCAN-D4": 145.9, "r²SCAN+rVV10": 160.1, "PBE0-D4": 143.0, "range": "17.1 kJ/mol, 11% of their mean size"}, "enthalpy_at_298_K_kJ_per_mol": {"rev-vdW-DF2": 145.7, "r²SCAN-D4": 140.4, "r²SCAN+rVV10": 154.6, "PBE0-D4": 137.5, "range": "17.1 kJ/mol, 12% of their mean size"}, "entropy_at_298_K_and_1_bar_J_per_mol_K": 267, "zero_point_change_kJ_per_mol": -6.6}], "vapour_pressure_over_the_crystal": {"°C": [25, 125, 175, 225], "log10_Pa": {"r²SCAN-D4": [-5.6, 0.5, 2.5, 4.1], "r²SCAN+rVV10": [-8.1, -1.4, 0.9, 2.6], "PBE0-D4": [-5.1, 0.9, 2.9, 4.4]}, "K_at_which_it_is_133_Pa_(1_Torr)": {"rev-vdW-DF2": 454, "r²SCAN-D4": 437, "r²SCAN+rVV10": 482, "PBE0-D4": 428, "range": "54 K, 12% of their mean size"}}, "parts_of_the_first_static_energy_kJ_per_mol": {"parting_the_rigid_molecules_in_rev-vdW-DF2": 165.4, "their_relaxing_in_the_gas_in_rev-vdW-DF2": -14.2, "the_D4_term_of_r²SCAN-D4": 88.8, "the_D4_term_of_PBE0-D4": 147.4}, "in_rev-vdW-DF2": {"mean_bonds_Å": {"relaxed_crystal": {"Ga–O": 1.95, "Ga–N": 2.005, "Ga–C": 1.978}, "gas": {"Ga–O": 1.954, "Ga–N": 2.018, "Ga–C": 1.972}}, "crystal": {"density_g_per_cm3": 1.516, "short_contacts_between_molecules_Å": {"C···H": 2.69, "O···H": 2.47, "H···H": 2.29, "Ga···C": 4.06}, "lowest_optical_modes_at_Γ_cm-1": "32 38 57 70 77 77 87 88 93 96 102 125", "space_group": "P-1", "hall_symbol": "-P 1", "cell_Å_and_degrees": [5.811, 8.402, 10.819, 67.438, 85.303, 71.52], "fractional_sites": "Ga 0.6591 0.8490 0.8062; O 0.9313 0.8275 0.6893; N 0.6257 0.6077 0.8332; C 0.9317 0.5485 0.6773; C 0.0126 0.6989 0.6428; C 0.7500 0.5039 0.7687; C 0.2100 0.7227 0.5452; C 0.6981 0.3312 0.7877; C 0.4439 0.5547 0.9278; C 0.3731 0.0393 0.6965; C 0.8025 0.8333 0.9719; H 0.0199 0.4520 0.6301; H 0.1400 0.8513 0.4586; H 0.2784 0.6096 0.5107; H 0.3613 0.7354 0.5921; H 0.5184 0.3630 0.7412; H 0.6946 0.2468 0.8942; H 0.8359 0.2507 0.7412; H 0.3528 0.4763 0.8991; H 0.3009 0.6794 0.9253; H 0.3391 0.1679 0.7103; H 0.2098 0.9955 0.7233; H 0.4007 0.0643 0.5894; H 0.9179 0.9226 0.9450; H 0.9175 0.6936 0.0272; H 0.6664 0.8744 0.0398"}, "gas": {"Ga2(C12H18N2O2)(Me)4": {"search": "The learned potential OrbMol-v2 relaxed 56 shaken starts, with any groups turned, and no other isomer tried. DFT relaxed the shape that it has in the crystal's start, and the potential's lowest. The second ended lower, by 9.4 kJ/mol.", "ligand_atoms_at_bonding_distance": "Ga has 2 C and 1 N and 1 O (×2)", "dipole_D": 1.75, "symmetry_within_0.3_Å": {"symmetry_number": 2, "is_chiral": true}, "lowest_modes_cm-1": "23 39 40 56 61 68 75 83 83 94 99 101", "structure_Å": "Ga 2.845 -1.614 -0.465; Ga -2.749 1.386 -1.199; O 3.193 -1.154 1.401; O -3.312 1.439 0.671; N 0.858 -1.327 -0.260; N -0.803 1.195 -0.702; C 0.974 -1.709 2.114; C -1.180 2.199 1.454; C 2.324 -1.431 2.329; C -2.549 1.968 1.582; C 0.254 -1.576 0.892; C -0.328 1.753 0.402; C 2.874 -1.399 3.729; C -3.254 2.304 2.868; C -1.248 -1.715 0.979; C 1.156 1.934 0.617; C 0.119 -0.981 -1.465; C 0.062 0.550 -1.678; C 3.102 -3.562 -0.639; C 3.664 -0.211 -1.583; C -3.459 -0.278 -1.984; C -2.955 3.211 -1.917; H 0.381 -1.942 2.997; H -0.686 2.669 2.303; H 3.694 -2.129 3.817; H 2.110 -1.615 4.486; H 3.310 -0.407 3.924; H -3.724 1.394 3.271; H -2.577 2.727 3.620; H -4.067 3.019 2.663; H -1.621 -2.441 0.239; H -1.756 -0.759 0.786; H -1.540 -2.061 1.978; H 1.668 0.969 0.746; H 1.622 2.440 -0.244; H 1.339 2.540 1.512; H -0.905 -1.384 -1.460; H 0.642 -1.418 -2.335; H -0.353 0.729 -2.687; H 1.085 0.955 -1.667; H 4.168 -3.826 -0.575; H 2.722 -3.930 -1.604; H 2.566 -4.090 0.164; H 4.738 -0.418 -1.709; H 3.564 0.782 -1.123; H 3.218 -0.178 -2.589; H -4.508 -0.130 -2.281; H -2.902 -0.574 -2.888; H -3.426 -1.110 -1.266; H -4.017 3.466 -2.047; H -2.504 3.944 -1.230; H -2.463 3.312 -2.897"}}}, "run_times": ["r²SCAN single point on a molecule, to choose its spin, in VASP (52 atoms): 77 s on 16 vCPUs (AMD EPYC).", "rev-vdW-DF2 relaxation of a crystal and its cell in VASP (52 atoms): 2,145 s on 16 vCPUs (AMD EPYC).", "rev-vdW-DF2 force constants of a crystal by finite differences in VASP, 2 runs (156 atoms): 3,751 to 4,650 s each on 16 vCPUs (AMD EPYC).", "phonons and free energies from the force constants, in Phonopy (52 atoms): 3 s on 4 vCPUs (Intel Xeon).", "single points on a crystal, up to r²SCAN+rVV10, in VASP (52 atoms): 201 s on 16 vCPUs (AMD EPYC).", "single points on a crystal, up to PBE0, in VASP (52 atoms): 1,769 s on 16 vCPUs (Intel Xeon).", "rev-vdW-DF2 single point on a molecule in its crystal's shape, in VASP (52 atoms): 233 s on 16 vCPUs (AMD EPYC).", "a search of a molecule's shapes, with the learned potential OrbMol-v2 (52 atoms): 190 s on 8 vCPUs (Intel Xeon).", "rev-vdW-DF2 relaxation of a molecule in VASP, 2 runs (52 atoms): 1,416 to 2,227 s each on 16 vCPUs (AMD EPYC).", "rev-vdW-DF2 force constants of a molecule by finite differences in VASP, 5 runs (52 atoms): 2,487 to 4,393 s each on 16 vCPUs (AMD EPYC, Intel Xeon).", "single points on a molecule, up to r²SCAN+rVV10, in VASP (52 atoms): 974 s on 16 vCPUs (AMD EPYC).", "single points on a molecule, up to PBE0, in VASP (52 atoms): 1,322 s on 16 vCPUs (AMD EPYC)."]}